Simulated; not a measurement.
{"formula": "Mg2InN", "space_group": "P6_3/mmc", "property": "surface energy and work function", "of": {"face": "(1 0 -1 1)", "terminations": ["Mg, with N at 1.10 Å beneath it as cut", "In, with Mg at 0.41 Å and N at 1.14 Å beneath it as cut"]}, "method": {"name": "r²SCAN on a slab", "program": "dft", "known_error": "In our r²SCAN tests, work functions were 0.2 eV too low on average and up to 0.7 (37 faces of 16 crystals), and five elements' mean surface energies within 21% of measurement; compounds' are untested."}, "notes": ["The surface stress is rough: in our test on one face of a metal, it went from 0.8 to 1.9 N/m with the mesh and the thickness.", "The cut isn't flat, but goes round some atoms.", "The cut breaks 10.1 Mg–In (3.34 Å), 8.1 In–In (3.21 Å) and 8.1 Mg–N (2.12 Å) bonds per nm², for the two new faces together.", "The slab's two sides differ, so its energy and stress are their means, and any pair of numbers is in the order of the terminations.", "The slab is bare and stoichiometric. A learned potential (PET-OMat) chose its cut and starting positions, from which r²SCAN relaxed it, with its middle held. A reconstruction may have been missed, and no other thickness was tried."], "values": {"mean_surface_energy_J_per_m2": 0.87, "work_function_eV": [3.1, 3.52], "mean_tensile_surface_stress_averaged_over_directions_N_per_m": 0.9, "outer_atoms_move_out_from_slab_middle_A": [{"Mg": -0.3}, {"In": -0.12}]}, "structure": {"cell": {"a": 3.211, "c": 15.21}, "sites": [["Mg", "4f", "1/3", "2/3", 0.5674], ["In", "2c", "1/3", "2/3", 0.25], ["N", "2a", 0, 0, 0]], "relaxed_in": "r²SCAN", "starting_structure": "a calculated one, made by putting other elements into a structure from the Materials Project or the Crystallography Open Database and relaxing it with the learned potential PET-OMat", "slab": {"atoms": 32, "thickness_A": 10.9, "surface_cell": {"a": 3.21, "b": 15.55, "gamma": 84.1}}}, "ground_state": {"method": "r²SCAN", "program": "dft", "energy_above_hull_meV_per_atom": 52, "magnetic_order": "none"}, "notes_on_the_results": {"notes": ["Another cut of this face gives 0.94 J/m²."]}, "run_times": {"this_property": ["The learned potential PET-OMat, first guess at the structure, which DFT may not use (8 atoms): 11 s on 4 vCPUs (Intel Xeon).", "The learned potential PET-OMat, screening and relaxations of candidate slabs, 3 runs (at most 112 atoms): from 53 s (1 face) to 5.7 min (13 faces) on 16 vCPUs (AMD EPYC), summing to 8.7 min.", "r²SCAN relaxation in a fixed cell (8 atoms, 144 k-points, cell with vacuum, 4 steps): 11 s on 4 vCPUs (AMD EPYC 9R45).", "r²SCAN relaxation in a fixed cell, 3 runs (cell with vacuum): from 21 s (32 atoms, 36 k-points, 5 steps) to 71 s (64 atoms, 18 k-points, 6 steps) on 16 vCPUs (AMD EPYC), summing to 2.3 min.", "r²SCAN single point, 4 runs (8 atoms): from 8 s (289 k-points, cell with vacuum) to 82 s (1,632 k-points) on 4 vCPUs (Intel Xeon), summing to 2.9 min.", "r²SCAN single point, 4 runs: from 26 s (32 atoms, 68 k-points, cell with vacuum) to 2.6 min (64 atoms, 36 k-points, cell with vacuum) on 16 vCPUs, summing to 5.5 min.", "Together these used 4.6 vCPU-hours.", "These runs were for 4 cuts of its faces together."]}}